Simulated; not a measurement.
{"formula": "Ti2Nb2C3", "space_group": "C2/m", "property": "Raman spectrum", "method": {"name": "harmonic modes at Γ, from force constants by perturbation theory in r²SCAN", "program": "The DFT code, with our own scripts for the modes and their symmetries", "known_error": "In our tests on 8 metals, half of 23 measured Raman lines were met within 2.1%, but three were 13 to 15% off."}, "notes": ["Only a few kinds of bond are examined in naming a mode's motion, so it may also stretch others.", "The lines' areas aren't calculated.", "The k-points can move a metal's low modes far: in our tests a denser mesh raised one by half in one metal, and made a large imaginary one real in another."], "caution": "Some of these results are doubtful; see the notes after them.", "values": {"lines_allowed_by_symmetry": 9, "strongest_line_cm-1": null, "strongest_line_percent_of_area": null, "strongest_line_efficiency_1e-9_per_cm_per_sr": null, "total_efficiency_1e-9_per_cm_per_sr": null, "lines": [{"frequency_cm-1": 189, "symmetry": "Ag", "kinetic_energy_and_motion": "Nb 90%"}, {"frequency_cm-1": 197, "symmetry": "Bg", "kinetic_energy_and_motion": "Nb 93%"}, {"frequency_cm-1": 240, "symmetry": "Ag", "kinetic_energy_and_motion": "Nb 83%, Ti 16%"}, {"frequency_cm-1": 252, "symmetry": "Bg", "kinetic_energy_and_motion": "Ti 95%"}, {"frequency_cm-1": 314, "symmetry": "Ag", "kinetic_energy_and_motion": "Ti 86%"}, {"frequency_cm-1": 374, "symmetry": "Ag", "kinetic_energy_and_motion": "Ti 88%"}, {"frequency_cm-1": 587, "symmetry": "Ag", "kinetic_energy_and_motion": "C 96%; stretches Ti–C and Nb–C"}, {"frequency_cm-1": 618, "symmetry": "Bg", "kinetic_energy_and_motion": "C 98%; stretches Nb–C and Ti–C"}, {"frequency_cm-1": 660, "symmetry": "Ag", "kinetic_energy_and_motion": "C 98%; stretches Nb–C and Ti–C"}], "optical_modes_by_where_symmetry_allows_them": {"Raman": "6Ag + 3Bg", "infrared": "3Au + 6Bu"}}, "structure": {"cell": {"a": 10.194, "b": 3.116, "c": 5.384, "beta": 99.59}, "sites": [["Ti", "4i", 0.3736, 0, 0.1106], ["Nb", "4i", 0.1313, 0, 0.3661], ["C", "2a", 0, 0, 0], ["C", "4i", 0.2501, 0, 0.7535]], "relaxed_in": "r²SCAN", "starting_structure": "a calculated one from the Alexandria database"}, "ground_state": {"method": "r²SCAN", "program": "dft", "energy_above_hull_meV_per_atom": 11, "magnetic_order": "none"}, "notes_on_the_results": {"notes": ["In r²SCAN the crystal has no gap, so any laser would be in resonance.", "A separate calculation of its harmonic spectrum, by frozen waves, found no imaginary mode at its own wavevectors."]}, "run_times": {"this_property": ["r²SCAN DFPT Γ-point phonons with their ground state (7 atoms, 1,024 k-points): 9.4 min on 16 vCPUs (Intel Xeon)."]}}